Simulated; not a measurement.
{"formula": "FeCoAl2", "space_group": "I4/mmm", "property": "surface energy and work function", "of": {"face": "(0 0 1)", "terminations": ["2 Al, with FeCo at 1.55 Å beneath it as cut", "FeCo, with 2 Al at 1.55 Å beneath it as cut"]}, "method": {"name": "r²SCAN on a slab", "program": "dft", "known_error": "In our r²SCAN tests on four faces of Fe and Ni, work functions were 0.25 to 1.0 eV too low, and Fe's mean surface energy matched measurement; other magnets' are untested."}, "notes": ["The slab was started in the crystal's magnetic order, and no other was tried at the face.", "The surface stress is rough: in our test on one face of a metal, it went from 0.8 to 1.9 N/m with the mesh and the thickness.", "The moments are sizes, for each element's outermost atoms, however deep those lie. Each is within a sphere whose radius is about 0.4 of its atom's shortest bond, so a change in that bond at the face changes the value by that alone.", "The cut breaks 26.0 Co–Al (2.50 Å) and 26.0 Fe–Al (2.50 Å) bonds per nm², for the two new faces together.", "The slab's two sides differ, so its energy and stress are their means, and any pair of numbers is in the order of the terminations.", "The slab is bare and stoichiometric. A learned potential (PET-OMat) chose its cut and starting positions, from which r²SCAN relaxed it, with its middle held. A reconstruction may have been missed, and no other thickness was tried.", "The remaining notes are on the crystal's structure and ground state.", "r²SCAN puts the magnetic metals Cr, Fe and Co too low in energy beside many of their compounds, so one that has been made can seem unstable, most of all where that element is among its competing phases.", "r²SCAN can give a metal moments that are too large, or that the real one lacks, and can choose the wrong order."], "caution": "Some of these results are doubtful; see the notes after them.", "structure": {"cell": {"a": 3.921, "c": 6.2}, "sites": [["Fe", "2a", 0, 0, 0], ["Co", "2b", 0, 0, 0.5], ["Al", "4d", 0, 0.5, 0.25]], "relaxed_in": "r²SCAN", "starting_structure": "a calculated one from the Open Quantum Materials Database", "slab": {"atoms": 16, "thickness_A": 12.4, "surface_cell": {"a": 3.92, "b": 3.92, "gamma": 90.0}}}, "values": {"mean_surface_energy_J_per_m2": 2.57, "work_function_eV": [3.48, 4.04], "mean_tensile_surface_stress_averaged_over_directions_N_per_m": 0.3, "outer_atoms_move_out_from_slab_middle_A": [{"Al": -0.27}, {"Fe": 0.18, "Co": 0.02}], "moment_within_spheres_of_topmost_atoms_μB": [{"Fe": 0.88, "Co": 0.51}, {"Fe": 3.11, "Co": 1.63}], "their_moment_within_spheres_in_the_crystal_μB": [{"Fe": 1.96, "Co": 0.7}, {"Fe": 1.96, "Co": 0.7}]}, "ground_state": {"method": "r²SCAN", "program": "dft", "energy_above_hull_meV_per_atom": 25, "magnetic_order": "antiferromagnetic"}, "notes_on_the_results": {"notes": ["Those differ slightly, which adds to the error of any difference between the runs, and can by itself fail a check.", "The remaining notes are on the crystal's structure and ground state.", "The crystal's relaxation began in space group Fm-3m with 4 atoms in the primitive cell, and didn't keep that symmetry.", "Another structure of this formula, one built by analogy with a form of CoNiAl₂, in space group P4/mmm, lies 10 meV per atom below the crystal.", "Against the structure on which the magnetic orders were first compared, the lowest one's relaxation strains the crystal by up to 8.7%."]}, "run_times": {"this_property": ["The learned potential PET-OMat, first guess at the structure, which DFT may not use (8 atoms): 11 s on 4 vCPUs (AMD EPYC).", "The learned potential PET-OMat, screening and relaxations of candidate slabs, 3 runs (at most 96 atoms): from 25 s (1 face) to 3.1 min (14 faces) on 16 vCPUs (AMD EPYC), summing to 4.2 min.", "r²SCAN relaxation in a fixed cell, 3 runs (spin-polarised, cell with vacuum, 5 steps): from 69 s (48 atoms, 35 k-points) to 3.4 min (64 atoms, 25 k-points) on 16 vCPUs (AMD EPYC), summing to 5.8 min.", "r²SCAN single point, 8 runs (spin-polarised): from 11 s (8 atoms, 2,156 k-points) to 4.4 min (64 atoms, 56 k-points, cell with vacuum) on 16 vCPUs, summing to 12 min.", "r²SCAN relaxation in a fixed cell, with its SCF unconverged (16 atoms, 100 k-points, spin-polarised, cell with vacuum): 2.0 min on 16 vCPUs (AMD EPYC).", "r²SCAN relaxation in a fixed cell (16 atoms, 100 k-points, spin-polarised, cell with vacuum, 5 steps): 9.0 min on 16 vCPUs (AMD EPYC).", "Together these used 8.8 vCPU-hours.", "These runs were for 4 cuts of its faces together."]}}